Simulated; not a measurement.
{"formula": "Co3Rh", "space_group": "Pm-3m", "property": "plasma frequency and Fermi velocity", "method": {"name": "r²SCAN", "program": "The DFT code and BoltzTraP2 26.3.1", "known_error": "In our tests on 28 metals, its plasma frequencies missed the measured ones by 13% in the median and were mostly too high, most of all in the magnets Fe and FeSn, at 1.7 and 2.6 times the measured."}, "notes": ["BoltzTraP2 interpolated the bands from 168 irreducible k-points. The sums over the Fermi surface are at 300 K, without spin–orbit coupling. The plasma frequency is Drude's, unscreened. All electrons are taken to have one mean free path λ, which isn't calculated. Correlations that make electrons heavier are left out.", "These are the figures of the magnetic order that is given, and can change much with that order.", "The remaining notes are on the crystal's structure and ground state.", "r²SCAN puts the magnetic metals Cr, Fe and Co too low in energy beside many of their compounds, so one that has been made can seem unstable, most of all where that element is among its competing phases.", "r²SCAN can give a metal moments that are too large, or that the real one lacks, and can choose the wrong order."], "caution": "The crystal's structure or ground state is in some doubt; see the notes after the results.", "structure": {"cell": {"a": 3.623}, "sites": [["Co", "3c", 0, 0.5, 0.5], ["Rh", "1a", 0, 0, 0]], "relaxed_in": "r²SCAN", "starting_structure": "a calculated one from the Open Quantum Materials Database"}, "values": {"plasma_frequency_eV": 7.0, "rms_fermi_velocity_1e5_m_per_s": 5.22, "resistivity_times_mean_free_path_1e-16_ohm_m2": 6.28, "spin_polarisation_of_current_percent": 24}, "ground_state": {"method": "r²SCAN", "program": "dft", "energy_above_hull_meV_per_atom": 18, "magnetic_order": "ferromagnetic"}, "notes_on_the_results": {"notes": ["The mean plasma frequency is 5.51 eV for the majority spin and 4.32 eV for the minority spin, which add in squares. In these sums the two spins have 0.16 and 0.66 states per eV and atom, with root-mean-square velocities of 9.43 and 3.58 × 10⁵ m/s. With one relaxation time, the current's spin polarisation is 24%, in favour of the majority spin.", "The remaining notes are on the crystal's structure and ground state.", "The ground state leaves out spin–orbit coupling, which is strong on Rh, and can change or remove the moments, and with them the order and any gap."]}, "run_times": {"this_property": ["r²SCAN single point with band energies, 3 runs (4 atoms, 4,394 k-points, spin-polarised): from 19 s (bands at 70 k-points) to 28 s (bands at 320 k-points) on 4 vCPUs (AMD EPYC), summing to 69 s.", "BoltzTraP2, band interpolation and Boltzmann transport, 2 runs (4 atoms, 16 bands): 28 s (168 irreducible k-points) and 35 s (70 irreducible k-points) on 4 vCPUs (Intel Xeon).", "Together these used 8.8 vCPU-minutes."]}}